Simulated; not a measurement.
{"formula": "Cs2Li2PaSe4", "space_group": "C2/m", "property": "effective masses", "method": {"name": "r²SCAN+rVV10 without spin–orbit coupling or phonons, as the bare bands' conductivity masses, averaged over each edge's carriers at 300 K", "program": "The DFT code and BoltzTraP2 26.3.1"}, "notes": ["A carrier's mass is the harmonic mean over directions.", "The distance to the next band is the least at one k-point, among the states within 0.1 eV of the edge.", "The masses are averaged over magnetic domains.", "The moments are held in their order, which a real crystal may have lost at 300 K. Another order, even of nearly the same energy, can halve or double a heavy mass.", "Values are capped at 50 mₑ. A heavier mass is only rough, and the interpolation's noise can make it far too light.", "In reality an actinide's 5f bands are much changed by spin–orbit coupling and by correlation, which are left out, so the figures for any edge that is made of them are only a rough guide.", "The remaining notes are on the crystal's structure and ground state.", "Few compounds of Pa have been made, so a missing competing phase is likelier than usual.", "A partly filled 5f shell has several states in r²SCAN, and a calculation can end in one that is up to 0.1 eV per atom above the lowest, with another gap and another ranking of the magnetic orders.", "r²SCAN puts the filled 5f levels of protactinium too high and the empty ones too low, so the real gap may be much wider than r²SCAN's.", "With spin–orbit coupling a gap in r²SCAN+rVV10 is usually too narrow, so it needn't be nearer the real one than the gap without.", "r²SCAN+rVV10 can choose the wrong magnetic order, or give one to a crystal that really has none."], "caution": "Some of these results are doubtful; see the notes after them.", "values": {"electron_mass_mₑ": 7.6, "electron_masses_by_direction_mₑ": {"along b": 3.2, "along c": 12, "normal to the bc plane": "over 50"}, "electron_density_of_states_mass_mₑ": 11, "effective_density_of_conduction_states_at_300_K_per_cm3": 8.6e+20, "distance_to_the_next_conduction_band_of_its_spin_eV": 0.07, "hole_mass_mₑ": "over 50", "hole_masses_by_direction_mₑ": {"along b": "over 50", "at 17° from the normal to the bc plane": "over 50", "at 17° from c": "over 50"}, "hole_density_of_states_mass_mₑ": 24, "effective_density_of_valence_states_at_300_K_per_cm3": 3e+21, "distance_to_the_next_valence_band_of_its_spin_eV": 1.52}, "structure": {"cell": {"a": 15.706, "b": 4.332, "c": 8.205, "beta": 108.75}, "sites": [["Cs", "4i", 0.1397, 0, 0.563], ["Li", "4i", 0.319, 0, 0.0139], ["Pa", "2a", 0, 0, 0], ["Se", "4i", 0.191, 0, 0.1529], ["Se", "4i", 0.4823, 0, 0.223]], "relaxed_in": "r²SCAN+rVV10", "starting_structure": "a calculated one from the Alexandria database"}, "ground_state": {"method": "r²SCAN+rVV10", "program": "dft", "energy_above_hull_meV_per_atom": 0, "magnetic_order": "antiferromagnetic"}, "notes_on_the_results": {"notes": ["Electrons: 3.25 mₑ along b, 12.4 along c and 210 normal to the bc plane, with a harmonic mean of 7.64. Their density-of-states mass, with all bands and valleys, is 10.6 mₑ. At the edge's own wavevector, the next band of its spin lies 0.31 eV higher. Among the states within 0.1 eV of the edge, that vertical distance falls to about 0.07 eV.", "Holes: 360 mₑ along b, 1000 at 17° from the normal to the bc plane and 2600 at 17° from c, with a harmonic mean of 730. Their density-of-states mass, with all bands and valleys, is 24.3 mₑ. At the edge's own wavevector, the next band of its spin lies 1.89 eV lower. Among the states within 0.1 eV of the edge, that vertical distance falls to about 1.52 eV.", "The gap of these bands, 0.87 eV, is well under HSE06's, 2.22, so their edges may be other states than the real ones, or have other shapes.", "The magnetic cell is twice as large as the crystal's primitive cell. That folds the bands, so the next band can be the same one, brought from another wavevector.", "The remaining notes are on the crystal's structure and ground state.", "The ground state's moments on protactinium are the spins alone, without the orbital moments that spin–orbit coupling brings. The real moments on protactinium, and their order, may be quite different, or they may vanish."], "on_the_method": {"known_error": "We have no test on magnets or on bands as narrow as its electrons' and holes', whose masses depend strongly on the functional, and whose real carriers often hop as small polarons."}}, "run_times": {"this_property": ["r²SCAN+rVV10 single point with band energies, 6 runs (18 atoms, 80 k-points, spin-polarised): from 26 s (bands at 2 k-points) to 85 s (bands at 320 k-points) on 16 vCPUs, summing to 6.4 min.", "BoltzTraP2, band interpolation and Boltzmann transport (18 atoms, 10 bands, 442 irreducible k-points): 8 s on 4 vCPUs (AMD EPYC).", "Together these used 1.7 vCPU-hours."]}}